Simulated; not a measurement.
{"material": "amorphous SiO₂/largely crystalline HfO₂ with an oxide layer of B, at 3.6×10¹⁴ cations/cm²", "family": "thinner and thicker dipole layers between amorphous silica and largely crystalline hafnia", "design": {"dopant": "B", "codopant": null, "share": 50, "cations": 4}, "added_cations_1e14_per_cm2": {"B": 3.63}, "method": "Learned potentials made this structure. NEP89 quenched the two films, and PET-MAD relaxed them, and then, with every mass set to 25 u, melted the middle of the stack at 5000 K, held it at 3200 K for 4.5 ps, cooled it to 1400 K in 9 ps and then to 100 K, and relaxed it. r²SCAN at 500 eV (PAW, Γ point, dipole correction) then relaxed it for up to 12 steps, towards 0.12 eV/Å. Atoms tagged 0 stayed where the potentials put them, and those tagged 2 moved as one body. The undoped stacks' and crystalline oxides' values were calculated beforehand in the DFT code, with the same PAW files. A threshold shift is the vacuum step of a blank, which is the same stack with a layer of HfO₂, less this stack's. The blank's layer has as many cations as this one. What HSE06 adds to the blank is taken from a blank with eight. No cell was tested for whether bonds still join the silica to the hafnia.", "check_against_measurements": "At this dose the method failed its check. With La, Al and Y, mean shifts from the blank were 0.165 V off, where predicting no shift gives 0.166, though the three came out in the measured order. From the stack with no layer, which wasn't the check's zero, they were 0.05 V off. The measured values were interpolated or scaled from other doses, and the other elements and quantities are unchecked at this one. No measured shift was compared for B.", "limits": "There is no silicon channel, gate metal or fixed charge, and the layer was put at the interface by hand. The potentials have no explicit long-range electrostatics. PET-MAD's energies favour large dipoles more than r²SCAN's do, so it probably exaggerates differences between layers. The slab's free faces can set its gap. The melt's height is fixed by an assumed volume for each oxide, which the added thickness mostly repeats.", "note": "This is one small glass. Its step scatters from glass to glass by 0.6 to 1.2 V, depending on the layer, so only the mean of many is a prediction. A state's shares are as the DFT code divides it among the atoms, and another division would give other shares.", "zero_of_the_shifts": "The blank only adds HfO₂ to HfO₂, which should shift nothing, yet its vacuum step lies 0.21 ± 0.05 V from that of the stack with no layer, for an unknown cause. So the zero of these shifts is unsure by about that much, and those from the blank were mostly more negative than the measured ones. This layer's mean shift is negative from the blank and positive from the stack with no layer, so the calculation doesn't show which way it moves a threshold.", "threshold_shift_of_all_cells_V": {"mean": -0.098, "standard_error": 0.08, "cells": 127, "mean_from_the_stack_with_no_layer": 0.111}, "r2SCAN": {"vacuum_step_hafnia_less_silica_eV": -1.598, "slab_gap_eV": 4.585, "highest_filled_state_shares": {"O": 0.96, "Si": 0.0, "Hf": 0.04, "B": 0.0}, "lowest_empty_state_shares": {"O": 0.39, "Si": 0.0, "Hf": 0.61, "B": 0.0}, "threshold_shift_V": 0.935, "largest_force_left_eV_per_angstrom": 0.078, "dopants": {"B": {"effective_coordination_number": 2.95, "oxygen_bond_angstrom": 1.364, "share_of_its_oxygens_on_Si": 0.22, "share_of_its_oxygens_on_Hf": 0.44}}, "Si_O_Si_bridges": 46, "oxygens_on_one_Si": 4, "O_O_bonds": 0}, "structure_from_the_learned_potentials": {"cell_angstrom": [10.5, 10.5, 28.0], "elements": "O Si Si O Si Si O O O O O O O O Si Si O Si O O Si O Si O O O O O O O O O Si Si Si Si O Si O O O O O O O O O Si Si Si O O Si O Si Si Si O O Si O Si O O O O O O O O Si O O O O Hf O Hf Hf O O Hf O O Hf O O O O O O O O O Hf O O O O Hf Hf O Hf Hf Hf O O Hf O Hf O O Hf Hf Hf O Hf O Hf Hf O Hf O O O O O O O O O O O O Hf O O Hf O O Hf Hf O O B O B O O O O B B O", "tags": "0011110101001001111010101000011110000011100111111000010001011110000010012121122121112112222211121212122112222122222112121111111221211112222112121111111111", "positions_angstrom": [[3.792, 8.636, 7.882], [7.759, 6.128, 6.149], [9.816, 1.131, 9.639], [6.095, 9.127, 12.343], [0.004, 8.744, 9.143], [3.174, 0.008, 12.181], [2.529, 9.743, 5.953], [4.119, 5.182, 10.096], [0.84, 8.974, 7.756], [9.623, 7.378, 9.191], [9.82, 1.981, 8.285], [0.315, 0.647, 6.265], [0.906, 8.813, 10.498], [5.934, 2.507, 5.859], [5.158, 8.145, 8.624], [6.036, 0.219, 12.026], [8.007, 3.459, 12.112], [3.158, 1.27, 9.287], [4.602, 0.774, 12.62], [5.305, 6.587, 8.241], [1.005, 1.677, 13.492], [7.894, 6.068, 7.76], [5.031, 5.252, 11.451], [7.062, 10.428, 5.813], [6.571, 3.041, 9.899], [6.581, 5.103, 5.701], [7.075, 1.338, 8.011], [5.059, 8.904, 5.576], [7.426, 7.683, 5.74], [5.014, 8.315, 10.194], [3.495, 8.918, 12.308], [6.154, 0.495, 10.446], [7.5, 4.141, 10.672], [0.003, 4.905, 6.288], [1.467, 10.311, 7.038], [2.9, 5.617, 6.082], [6.392, 8.9, 7.881], [5.436, 4.038, 6.166], [4.908, 3.915, 12.302], [4.731, 6.654, 12.241], [8.634, 1.456, 10.686], [0.161, 3.307, 6.135], [8.515, 2.015, 5.962], [6.587, 5.423, 10.987], [1.887, 0.328, 13.11], [0.616, 1.598, 10.472], [2.807, 2.735, 9.911], [8.54, 1.9, 12.235], [6.105, 1.609, 9.26], [7.073, 1.446, 6.393], [10.377, 5.223, 7.887], [4.625, 1.343, 8.59], [3.629, 8.592, 6.246], [8.758, 4.791, 9.885], [6.535, 8.962, 6.242], [9.963, 1.967, 6.665], [4.356, 5.309, 8.506], [1.785, 2.726, 12.51], [9.2, 5.596, 5.567], [1.538, 2.862, 10.915], [3.074, 0.284, 10.578], [4.853, 8.19, 11.795], [9.598, 10.079, 9.273], [1.372, 5.433, 5.614], [4.016, 4.548, 5.495], [2.956, 5.472, 7.708], [5.168, 4.098, 7.782], [2.117, 0.875, 8.112], [9.895, 1.608, 13.04], [3.246, 7.139, 5.675], [9.157, 5.873, 8.74], [7.155, 1.148, 12.803], [4.258, 7.399, 22.505], [1.316, 6.554, 10.788], [0.76, 10.214, 22.46], [7.612, 2.614, 17.014], [2.834, 1.408, 17.386], [0.76, 3.594, 20.97], [4.26, 8.845, 20.983], [9.552, 3.463, 16.937], [6.012, 5.009, 20.488], [2.586, 5.23, 18.442], [0.867, 4.304, 10.754], [2.075, 8.933, 16.687], [4.259, 3.593, 20.972], [7.395, 2.514, 15.096], [8.094, 0.915, 17.9], [6.012, 10.259, 20.498], [0.759, 4.959, 22.445], [7.757, 10.213, 22.459], [7.762, 4.96, 22.445], [2.51, 5.008, 20.489], [7.722, 3.86, 18.754], [9.47, 8.921, 16.792], [2.392, 10.095, 18.21], [7.757, 2.155, 22.501], [0.777, 3.84, 18.824], [7.757, 7.4, 22.503], [5.948, 4.16, 16.749], [6.008, 6.255, 22.075], [7.765, 7.72, 17.18], [4.257, 2.153, 22.503], [0.76, 8.847, 20.985], [0.954, 2.615, 16.966], [5.884, 3.045, 13.857], [2.51, 2.479, 20.688], [9.51, 7.732, 20.693], [7.759, 8.846, 20.984], [9.508, 10.259, 20.503], [5.901, 5.397, 18.461], [6.008, 7.732, 20.692], [2.509, 10.26, 20.5], [9.508, 6.254, 22.075], [9.508, 1.012, 22.084], [2.509, 6.255, 22.075], [2.513, 4.016, 16.813], [9.487, 5.066, 18.291], [0.759, 2.156, 22.5], [9.568, 10.169, 18.407], [6.009, 1.008, 22.082], [4.265, 9.512, 18.762], [0.573, 7.638, 16.588], [0.854, 5.499, 12.858], [1.006, 2.04, 15.049], [0.505, 0.953, 17.979], [0.796, 7.875, 12.689], [5.739, 1.606, 17.541], [9.508, 2.48, 20.689], [4.263, 10.211, 22.457], [9.281, 6.355, 16.739], [4.26, 4.959, 22.445], [7.67, 6.399, 18.711], [0.866, 6.858, 14.819], [0.736, 9.014, 18.917], [6.112, 10.256, 18.25], [9.51, 5.008, 20.488], [6.007, 2.48, 20.689], [7.758, 3.594, 20.97], [2.51, 7.734, 20.693], [4.303, 3.822, 18.824], [4.197, 2.749, 16.927], [2.509, 1.01, 22.083], [7.778, 9.034, 18.887], [0.759, 7.4, 22.504], [1.019, 5.428, 11.499], [6.403, 9.124, 16.73], [1.036, 7.768, 11.354], [6.149, 4.938, 14.491], [6.351, 6.386, 16.439], [4.432, 2.559, 14.997], [0.944, 6.311, 18.058], [0.852, 6.742, 13.489], [6.17, 5.218, 15.775], [4.194, 6.379, 18.36]]}, "structure_after_r2SCAN": {"cell_angstrom": [10.5, 10.5, 28.0], "elements": "O Si Si O Si Si O O O O O O O O Si Si O Si O O Si O Si O O O O O O O O O Si Si Si Si O Si O O O O O O O O O Si Si Si O O Si O Si Si Si O O Si O Si O O O O O O O O Si O O O O Hf O Hf Hf O O Hf O O Hf O O O O O O O O O Hf O O O O Hf Hf O Hf Hf Hf O O Hf O Hf O O Hf Hf Hf O Hf O Hf Hf O Hf O O O O O O O O O O O O Hf O O Hf O O Hf Hf O O B O B O O O O B B O", "tags": "0011110101001001111010101000011110000011100111111000010001011110000010012121122121112112222211121212122112222122222112121111111221211112222112121111111111", "positions_angstrom": [[3.792, 8.636, 7.882], [7.759, 6.128, 6.149], [9.816, 1.127, 9.633], [6.088, 9.102, 12.342], [0.015, 8.738, 9.145], [3.168, -0.01, 12.152], [2.529, 9.743, 5.953], [4.123, 5.177, 10.091], [0.84, 8.974, 7.756], [9.634, 7.37, 9.211], [9.82, 1.981, 8.285], [0.315, 0.647, 6.265], [0.928, 8.82, 10.488], [5.934, 2.507, 5.859], [5.158, 8.145, 8.624], [6.026, 0.187, 12.002], [8.001, 3.439, 12.102], [3.158, 1.27, 9.282], [4.596, 0.753, 12.59], [5.305, 6.587, 8.241], [0.986, 1.657, 13.451], [7.894, 6.068, 7.76], [5.029, 5.238, 11.445], [7.062, 10.428, 5.813], [6.565, 3.034, 9.901], [6.581, 5.103, 5.701], [7.075, 1.338, 8.011], [5.059, 8.904, 5.576], [7.426, 7.683, 5.74], [5.017, 8.303, 10.193], [3.479, 8.901, 12.28], [6.155, 0.472, 10.428], [7.498, 4.135, 10.667], [0.003, 4.905, 6.288], [1.467, 10.311, 7.038], [2.9, 5.617, 6.082], [6.392, 8.9, 7.881], [5.436, 4.038, 6.166], [4.892, 3.884, 12.267], [4.723, 6.635, 12.24], [8.623, 1.449, 10.664], [0.161, 3.307, 6.135], [8.515, 2.015, 5.962], [6.588, 5.412, 10.999], [1.877, 0.321, 13.065], [0.607, 1.617, 10.464], [2.81, 2.73, 9.912], [8.53, 1.881, 12.212], [6.104, 1.603, 9.256], [7.073, 1.446, 6.393], [10.377, 5.223, 7.887], [4.625, 1.343, 8.59], [3.629, 8.592, 6.246], [8.755, 4.786, 9.881], [6.535, 8.962, 6.242], [9.963, 1.967, 6.665], [4.356, 5.309, 8.506], [1.748, 2.737, 12.496], [9.2, 5.596, 5.567], [1.531, 2.88, 10.897], [3.07, 0.267, 10.554], [4.841, 8.168, 11.79], [9.608, 10.072, 9.278], [1.372, 5.433, 5.614], [4.016, 4.548, 5.495], [2.956, 5.472, 7.708], [5.168, 4.098, 7.782], [2.117, 0.875, 8.112], [9.876, 1.569, 13.016], [3.246, 7.139, 5.675], [9.157, 5.873, 8.74], [7.148, 1.118, 12.766], [4.224, 7.338, 22.424], [1.439, 6.579, 10.798], [0.726, 10.152, 22.379], [7.577, 2.559, 16.957], [2.801, 1.358, 17.311], [0.726, 3.532, 20.889], [4.226, 8.784, 20.902], [9.517, 3.421, 16.883], [5.978, 4.947, 20.408], [2.569, 5.17, 18.367], [0.899, 4.338, 10.721], [2.061, 8.906, 16.606], [4.225, 3.532, 20.892], [7.376, 2.456, 15.041], [8.058, 0.858, 17.826], [5.978, 10.197, 20.418], [0.725, 4.898, 22.364], [7.723, 10.152, 22.379], [7.728, 4.899, 22.364], [2.476, 4.946, 20.408], [7.675, 3.809, 18.683], [9.433, 8.896, 16.708], [2.36, 10.05, 18.132], [7.723, 2.094, 22.42], [0.755, 3.779, 18.753], [7.723, 7.339, 22.423], [5.923, 4.119, 16.669], [5.974, 6.194, 21.994], [7.735, 7.683, 17.09], [4.223, 2.092, 22.422], [0.726, 8.786, 20.905], [0.926, 2.569, 16.921], [5.876, 2.982, 13.792], [2.476, 2.417, 20.607], [9.476, 7.671, 20.613], [7.725, 8.785, 20.903], [9.474, 10.198, 20.423], [5.885, 5.343, 18.387], [5.974, 7.671, 20.611], [2.475, 10.198, 20.42], [9.475, 6.193, 21.994], [9.474, 0.95, 22.003], [2.475, 6.194, 21.994], [2.482, 3.961, 16.743], [9.462, 5.022, 18.21], [0.725, 2.094, 22.419], [9.529, 10.122, 18.334], [5.975, 0.947, 22.001], [4.232, 9.463, 18.686], [0.546, 7.629, 16.57], [0.865, 5.51, 12.832], [0.98, 1.992, 15.012], [0.478, 0.896, 17.923], [0.778, 7.884, 12.675], [5.705, 1.559, 17.475], [9.474, 2.419, 20.609], [4.229, 10.15, 22.376], [9.262, 6.32, 16.68], [4.226, 4.898, 22.365], [7.642, 6.356, 18.635], [0.847, 6.856, 14.802], [0.693, 8.936, 18.818], [6.08, 10.206, 18.17], [9.476, 4.946, 20.407], [5.973, 2.418, 20.608], [7.724, 3.533, 20.89], [2.476, 7.672, 20.612], [4.275, 3.765, 18.742], [4.165, 2.694, 16.853], [2.475, 0.949, 22.002], [7.743, 8.974, 18.805], [0.725, 7.338, 22.423], [1.08, 5.452, 11.481], [6.378, 9.093, 16.644], [1.081, 7.782, 11.35], [6.183, 4.881, 14.408], [6.344, 6.337, 16.348], [4.418, 2.534, 14.928], [0.92, 6.248, 18.0], [0.843, 6.748, 13.471], [6.168, 5.165, 15.691], [4.172, 6.319, 18.283]]}, "run_times": ["melt and quench of 2 cells with the learned potential PET-MAD, 64 runs (154 atoms): 2,157 to 5,452 s each on 4 vCPUs (AMD EPYC, Intel Xeon).", "r²SCAN relaxation, 128 runs (154 atoms): 102 to 802 s each on 16 vCPUs (AMD EPYC, Intel Xeon).", "HSE06 single point, 4 runs (154 atoms): 323 to 417 s each on 16 vCPUs (AMD EPYC)."]}